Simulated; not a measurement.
{"material": "amorphous Sb₂₁Ga₂₀Se₄₉Te₁₀", "family": "infrared chalcogenide glasses", "design": {"base": "Se", "second": "Te", "second_percent": 10, "third": "Ga", "third_percent": 20, "fourth": "Sb", "fourth_percent": 21}, "nominal_atomic_percent": {"Ga": 20.0, "Sb": 21.0, "Se": 49.0, "Te": 10.0}, "method": "One cell of this glass, which learned potentials quenched from the melt and DFT then relaxed. One cell's values scatter about the glass's. The melts were cooled under a load, which was chosen to bring six trial glasses near their measured densities. So fast a quench leaves more disorder than a real glass has, and the composition may really crystallise or unmix. VASP then calculated the cells in r²SCAN+rVV10 at one k-point, without spin. A cell counts as relaxed if no force is over 0.15 eV/Å. A learned potential proposes how the ions follow a strain or a field, and directions in which it slides are pinned. That can leave one cell's modulus a fifth too high. The moduli are Voigt's averages, an upper bound. Neighbours are counted within 0.4 Å of the sum of their covalent radii but not across four-membered rings, and their means are over the atoms. The mean bond length averages each kind of bond's median. The formation energy is from the elements' crystals and molecules, whose runs had their own cutoff and k-meshes, with no correction. The electrons' responses are plain r²SCAN's. The spectrum is of independent electrons on a finer mesh, with the empty bands raised by HSE06's shift. Tauc's line is fitted where α is 100,000 to 400,000 per cm. The index is at 1550 nm, from that spectrum alone. The index leaves out the defects' absorption, below the Tauc gap or under 0.25 eV in r²SCAN. A nearly gapless cell's index can be a fifth from the others'.", "check_against_measurements": {"summary": "Against measurements on chalcogenide films and glasses, this method's mean error, and its root-mean-square error in a change, were: density 3% low and 4% (32 cases, and 1 with no value); Young's modulus 14% low and 20% (32 cases); index 7% high and 11% (18 cases); dielectric constant κ 4% high and 24% (8 cases, and 2 with no value); Tauc gap 22% low and 29% (27 cases). Over amorphous materials of all sorts, they were 1% high and 2% for 50 bond lengths, and 1% high and 13% for 53 coordination numbers. Between like materials the Tauc gap did no better than predicting no change. There were too few cases to judge dielectric constant κ. No formation energy or thermal conductivity was compared.", "properties": {"density": {"bar": "met", "least_change_taken_as_resolved": "10%"}, "Young's modulus": {"bar": "missed, with an error in a change of 20%, against a bar of 13% and 44% for predicting no change", "least_change_taken_as_resolved": "22%"}, "refractive index": {"bar": "missed, with an error in a change of 11%, against a bar of 3.5% and 22% for predicting no change", "least_change_taken_as_resolved": "13%"}, "mean bond length": {"bar": "missed, with an error in a change of 2.7% among films, against a bar of 2% and 22% for predicting no change", "least_change_taken_as_resolved": "4%"}, "mean coordination number": {"bar": "missed, with an error in a change of 13% (15% among films), against a bar of 10% and 69% for predicting no change", "least_change_taken_as_resolved": "17%"}}, "failed": {"Tauc gap, between like materials": "an error in a change of 29%, against a bar of 9% and 24% for predicting no change"}}, "atoms_in_the_cell": {"Ga": 20, "Sb": 20, "Se": 48, "Te": 10}, "density_g_per_cm3": 5.093, "youngs_modulus_gpa": 26.068, "mean_coordination": 2.898, "mean_bond_length_angstrom": 2.576, "formation_energy_ev_per_atom": -0.369, "bulk_modulus_gpa": 18.775, "shear_modulus_gpa": 10.274, "failures": [], "structure_from_the_learned_potential": {"cubic_cell_side_angstrom": 14.155, "positions_angstrom": {"Ga": [[13.276, 13.543, 3.685], [4.225, 5.535, 6.922], [3.705, 2.712, 0.665], [3.316, 11.609, 9.227], [10.455, 8.702, 2.499], [10.359, 0.216, 1.054], [9.111, 11.172, 13.733], [7.158, 8.698, 11.428], [1.101, 3.891, 5.558], [3.196, 6.917, 3.542], [7.828, 4.288, 5.253], [12.836, 2.181, 1.249], [4.226, 8.908, 8.506], [12.564, 11.354, 0.71], [13.324, 6.111, 12.793], [10.622, 1.258, 4.796], [10.695, 5.475, 0.653], [13.004, 9.805, 4.095], [7.449, 6.722, 8.071], [5.588, 4.5, 2.436]], "Sb": [[12.004, 8.952, 10.413], [0.187, 6.247, 8.851], [0.783, 8.765, 10.804], [11.978, 5.148, 5.559], [11.302, 2.909, 12.023], [5.696, 9.165, 2.491], [0.062, 13.288, 9.265], [4.587, 11.785, 6.032], [11.201, 8.453, 6.666], [2.171, 1.023, 12.091], [2.409, 11.014, 2.14], [9.137, 5.835, 11.429], [6.307, 1.707, 12.468], [6.056, 13.162, 2.53], [4.512, 1.886, 4.842], [0.841, 11.574, 11.636], [9.291, 13.407, 10.749], [7.857, 0.615, 7.09], [2.878, 6.457, 13.89], [4.825, 5.367, 10.864]], "Se": [[12.976, 4.611, 0.623], [9.283, 3.87, 13.57], [11.113, 7.134, 13.007], [13.538, 3.96, 3.909], [2.309, 1.977, 6.195], [6.981, 4.768, 9.481], [8.621, 9.555, 1.269], [3.46, 9.33, 4.052], [8.514, 6.494, 5.941], [5.568, 10.97, 8.485], [0.41, 4.976, 11.104], [7.446, 6.896, 12.988], [13.528, 7.961, 5.562], [12.552, 0.281, 5.723], [4.696, 0.588, 0.11], [8.616, 14.112, 4.687], [8.375, 13.488, 0.188], [2.058, 9.814, 8.112], [12.793, 9.133, 1.754], [13.613, 4.068, 7.452], [5.053, 11.334, 0.948], [1.61, 6.247, 1.967], [7.471, 10.956, 12.004], [10.671, 2.188, 2.445], [5.441, 7.62, 6.926], [12.027, 0.827, 13.468], [0.546, 8.049, 13.374], [11.361, 11.225, 12.845], [7.492, 3.297, 3.115], [11.77, 6.646, 9.076], [0.415, 0.874, 2.275], [0.458, 11.564, 4.288], [10.119, 6.328, 2.807], [11.363, 12.616, 2.405], [3.376, 11.679, 11.618], [5.194, 4.535, 0.078], [2.253, 6.071, 5.655], [5.293, 14.136, 6.973], [3.074, 5.097, 8.946], [1.605, 2.935, 13.721], [4.356, 8.485, 0.213], [5.731, 3.656, 6.505], [3.394, 3.44, 2.975], [10.622, 10.118, 4.586], [2.449, 13.668, 8.446], [5.538, 6.504, 3.672], [8.631, 8.2, 9.539], [9.88, 1.847, 10.211]], "Te": [[9.984, 3.187, 6.448], [9.321, 12.611, 8.041], [0.02, 1.718, 10.363], [3.342, 13.356, 3.493], [6.582, 14.007, 10.424], [0.606, 12.791, 0.134], [12.219, 10.619, 8.167], [4.239, 2.274, 10.598], [4.553, 8.279, 10.978], [6.908, 11.169, 4.581]]}}, "structure_relaxed_by_dft": {"cubic_cell_side_angstrom": 14.261, "positions_angstrom": {"Ga": [[13.285, 13.559, 3.711], [4.276, 5.597, 6.981], [3.741, 2.732, 0.691], [3.262, 11.621, 9.318], [10.523, 8.824, 2.452], [10.364, 0.264, 1.069], [9.127, 11.322, 13.819], [7.214, 8.757, 11.569], [1.161, 3.896, 5.609], [3.231, 6.937, 3.561], [7.858, 4.339, 5.351], [12.867, 2.206, 1.21], [4.322, 8.954, 8.569], [12.578, 11.521, 0.729], [13.451, 6.081, 12.865], [10.696, 1.26, 4.796], [10.769, 5.569, 0.603], [13.121, 9.864, 4.03], [7.538, 6.763, 8.157], [5.614, 4.51, 2.485]], "Sb": [[12.002, 9.047, 10.446], [0.171, 6.313, 8.914], [0.678, 8.818, 10.927], [12.117, 5.115, 5.539], [11.425, 2.993, 12.165], [5.73, 9.202, 2.464], [14.233, 13.269, 9.529], [4.6, 11.866, 6.145], [11.334, 8.552, 6.617], [2.169, 1.072, 12.22], [2.536, 11.126, 2.111], [9.199, 5.861, 11.508], [6.337, 1.729, 12.587], [6.078, 13.272, 2.624], [4.575, 1.918, 4.921], [0.818, 11.582, 11.862], [9.512, 13.699, 10.855], [7.94, 0.62, 7.091], [2.949, 6.486, 14.006], [4.908, 5.326, 10.916]], "Se": [[13.05, 4.637, 0.63], [9.355, 3.939, 13.672], [11.263, 7.142, 13.001], [13.727, 3.904, 3.927], [2.372, 1.989, 6.272], [7.089, 4.782, 9.532], [8.662, 9.803, 1.349], [3.471, 9.379, 4.019], [8.639, 6.513, 6.04], [5.577, 11.077, 8.574], [0.444, 4.996, 11.142], [7.566, 6.947, 13.112], [13.632, 7.999, 5.479], [12.665, 0.338, 5.705], [4.712, 0.597, 0.114], [8.757, 14.122, 4.717], [8.381, 13.645, 0.183], [2.135, 9.783, 8.156], [12.853, 9.257, 1.673], [13.716, 4.108, 7.459], [5.116, 11.46, 0.989], [1.662, 6.245, 1.959], [7.484, 11.036, 12.098], [10.734, 2.238, 2.456], [5.544, 7.661, 6.976], [12.037, 0.835, 13.56], [0.559, 8.022, 13.47], [11.398, 11.368, 12.952], [7.507, 3.312, 3.226], [11.864, 6.739, 9.121], [0.317, 0.772, 2.209], [0.437, 11.649, 4.278], [10.176, 6.457, 2.737], [11.334, 12.731, 2.425], [3.352, 11.67, 11.721], [5.248, 4.559, 0.116], [2.299, 6.095, 5.69], [5.359, 14.22, 7.037], [3.132, 5.19, 9.018], [1.634, 3.013, 13.846], [4.321, 8.598, 0.189], [5.764, 3.686, 6.599], [3.419, 3.442, 3.023], [10.749, 10.213, 4.575], [2.32, 13.676, 8.584], [5.588, 6.553, 3.677], [8.696, 8.258, 9.665], [10.025, 1.999, 10.292]], "Te": [[10.059, 3.19, 6.462], [9.501, 12.839, 8.16], [14.234, 1.685, 10.522], [3.349, 13.477, 3.533], [6.776, 14.164, 10.544], [0.525, 13.032, 0.256], [12.42, 10.677, 8.145], [4.27, 2.194, 10.658], [4.65, 8.248, 11.029], [6.887, 11.211, 4.62]]}}, "run_times": ["melt and quench on a learned NEP in LAMMPS, and an anneal on PET-MAD-S 1.6, 6 runs (98 to 102 atoms): 700 to 796 s each on 4 vCPUs (Intel Xeon).", "r²SCAN+rVV10 relaxation in VASP, 6 runs (98 to 102 atoms): 403 to 1,443 s each on 16 vCPUs (AMD EPYC, Intel Xeon).", "r²SCAN response to a field in VASP, 4 runs (98 to 102 atoms): 1,832 to 2,948 s each on 16 vCPUs (AMD EPYC).", "r²SCAN+rVV10 force constants in VASP, 4 runs (98 to 102 atoms): 377 to 1,200 s each on 16 vCPUs (AMD EPYC, Intel Xeon).", "r²SCAN+rVV10 elastic constants in VASP, 6 runs (98 to 102 atoms): 664 to 840 s each on 16 vCPUs (AMD EPYC, Intel Xeon).", "HSE06 levels in VASP, 4 runs (98 to 102 atoms): 135 to 292 s each on 16 vCPUs (AMD EPYC, Intel Xeon).", "r²SCAN optical spectrum in VASP, 4 runs (98 to 102 atoms): 388 to 676 s each on 16 vCPUs (AMD EPYC, Intel Xeon)."]}